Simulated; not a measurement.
{"formula": "BaMg2Hf2O7", "space_group": "I4/mmm", "property": "Seebeck coefficient against doping and temperature", "of": {"carriers": "holes"}, "method": {"name": "Boltzmann equation at a constant relaxation time, on HSE06's bands with spin–orbit coupling, as our own script fitted them to its levels and r²SCAN's", "program": "The DFT code and BoltzTraP2 26.3.1", "known_error": "In our only tests with gaps over 1 eV in r²SCAN, on three oxides and TiCoSb, whose gaps reach 2.2 eV, it fell short of all 14 measured coefficients, typically by a third. Our checks add no k-points between the lines that a note describes, so a value can occasionally be off by several times what they show, above all where many bands cross near an edge, as in a supercell."}, "notes": ["Each mass is that of one parabolic band with as many holes and the same conductivity or Seebeck coefficient.", "While one sign of carrier conducts, the coefficient depends on how the relaxation time changes with energy, and not on its length. The second set of values has scattering in proportion to the density of states, which in doped crystals missed measurements by more, nearly always falling short, and sometimes had the wrong sign.", "Doping only moves the Fermi level in the static crystal's bands, which is crude at 10²¹ per cm³. Phonon drag and polarons are left out, and whether the crystal can be so doped or so heated isn't calculated.", "The remaining notes are on the crystal's structure and ground state.", "The gap in r²SCAN is typically 20 to 30% too narrow, by our tests."], "caution": "Some of these results are doubtful; see the notes after them.", "structure": {"cell": {"a": 4.163, "c": 17.52}, "sites": [["Ba", "2a", 0, 0, 0], ["Mg", "4d", 0, 0.5, 0.25], ["Hf", "4e", 0, 0, 0.3823], ["O", "2b", 0, 0, 0.5], ["O", "4e", 0, 0, 0.2631], ["O", "8g", 0, 0.5, 0.1223]], "relaxed_in": "r²SCAN", "starting_structure": "a calculated one from the Alexandria database"}, "values": {"net_doping_per_cm3": [1e+18, 1e+19, 1e+20, 1e+21], "seebeck_coefficient_microvolt_per_K": {"300 K": [649, 451, 255, 79], "600 K": [718, 520, 322, 131], "900 K": [757, 559, 361, 167]}, "seebeck_coefficient_with_scattering_by_density_of_states_microvolt_per_K": {"300 K": [622, 424, 232, 75], "600 K": [704, 506, 309, 123], "900 K": [742, 544, 346, 151]}, "seebeck_coefficient_by_axis_microvolt_per_K": {"a": {"300 K": [649, 451, 255, 79], "600 K": [718, 520, 322, 131], "900 K": [757, 559, 361, 166]}, "c": {"300 K": [null, null, null, null], "600 K": [null, null, null, null], "900 K": [null, null, null, null]}}, "conductivity_over_relaxation_time_1e18_per_ohm_m_s": {"300 K": [0.016, 0.16, 1.6, 15], "600 K": [0.015, 0.15, 1.5, 15], "900 K": [0.015, 0.15, 1.5, 14]}, "conductivity_over_relaxation_time_by_axis_1e18_per_ohm_m_s": {"a": {"300 K": [0.024, 0.24, 2.4, 22], "600 K": [0.023, 0.23, 2.3, 22], "900 K": [0.022, 0.22, 2.2, 22]}, "c": {"300 K": [null, null, null, null], "600 K": [null, null, null, null], "900 K": [null, null, null, null]}}, "fermi_level_below_the_valence_band_top_eV": {"300 K": [-0.14, -0.08, -0.01, 0.1], "600 K": [-0.32, -0.2, -0.08, 0.09], "900 K": [-0.52, -0.34, -0.16, 0.06]}, "conductivity_mass_in_electron_masses": {"300 K": [1.7, 1.7, 1.8, 1.9], "600 K": [1.8, 1.8, 1.8, 1.9], "900 K": [1.9, 1.9, 1.9, 2.0]}, "seebeck_mass_in_electron_masses": {"300 K": [3.3, 3.3, 3.3, 2.7], "600 K": [2.9, 2.9, 2.8, 2.5], "900 K": [2.6, 2.6, 2.6, 2.4]}, "highest_power_factor_over_relaxation_time_1e10_W_per_m_K2_s": {"300 K": 13, "600 K": 26, "900 K": 40}, "doping_at_that_power_factor_per_cm3": {"300 K": 3e+20, "600 K": 7e+20, "900 K": 1e+21}, "seebeck_coefficient_at_that_power_factor_microvolt_per_K": {"300 K": 162, "600 K": 164, "900 K": 167}, "gap_of_these_bands_eV": 5.2}, "ground_state": {"method": "r²SCAN", "program": "dft", "energy_above_hull_meV_per_atom": 54, "magnetic_order": "none"}, "notes_on_the_results": {"notes": ["The bands are r²SCAN's, corrected by a fit to HSE06's own levels at 36 k-points. Near the edges the fit misses a point that is left out of it by about 5 meV, on average.", "The bands have a gap of 5.20 eV, against a gap of 4.16 eV in r²SCAN with spin–orbit coupling.", "Within 0.3 eV of their top, the valence bands have maxima at the zone-boundary point k = (0.5, 0.5, 0.5) (one valley) and at the zone-boundary point k = (0.5, 0.5, 0) (one valley, 0.02 eV lower). Here k is in the reciprocal axes of the conventional cell. Valleys with a barrier of under 15 meV between them count as one. Where two bands cross, the interpolation can make the crossing look like a valley.", "The sums count the calculated bands' states within 1.2 eV of the band edges, with BoltzTraP2's limit on the Fermi function's argument (fd._FD_XMAX) set to 60. For the second set, our script finds the mean squared velocity at each energy in bins of 0.005 meV, on up to eight randomly shifted k-meshes.", "BoltzTraP2 interpolated the bands from 284 k-points that symmetry leaves distinct, and misses further points near the edges by about 1 meV. The crystal's lattice planes lie up to 8.8 Å apart, so each k-point near a band edge was put on a line of 12 across the zone, at right angles to those planes. As a check, the sums were repeated with lines of half as many, and with a Fourier series that is smoother from one line to the next, each time with other random shifts. That changes the given tables of Seebeck coefficients and conductivities by 5% or less, with a coefficient's size taken as at least 86 μV/K and at most 500. Any that it changes by over 5%, or doesn't give, is null, as is an axis's coefficient wherever its conductivity is. So is any mass or power factor that rests on one, or itself changes by over 10%, or whose best doping isn't settled. The values along an axis are null wherever it conducts under 2% as well as the best, since the fit's errors of a few meV can exceed the bands' own dispersion along it.", "The values without an axis are for grains of all orientations side by side. It can conduct under 5% as well along c as it does at best, so the coefficient there is of little use.", "The highest power factor is sought among the dopings of 10¹⁷ to 10²¹ per cm³ that give the coefficient the carriers' own sign, and leave the Fermi level within 0.5 eV of the gap. At 900 K it is still rising at one of those limits."]}, "run_times": {"this_property": ["r²SCAN+SOC single point with band energies, 4 runs (12 atoms, 64 k-points): from 19 s (bands at 30 k-points) to 27 s (bands at 59 k-points) on 16 vCPUs (Intel Xeon), summing to 94 s.", "r²SCAN+SOC single point with band energies, 2 runs (12 atoms, 64 k-points): 28 s (bands at 6 k-points) and 33 s (bands at 4 k-points) on 4 vCPUs (Intel Xeon).", "Gaussian-process model of a hybrid's correction to the bands, 3 runs: 1 to 4 s each on 4 vCPUs (AMD EPYC), summing to 7 s.", "HSE06+SOC single point with band energies, 2 runs (12 atoms, 25 k-points, light settings): 56 s (bands at 12 k-points) and 1.7 min (bands at 18 k-points) on 16 vCPUs (Intel Xeon).", "r²SCAN+SOC single point with band energies, 2 runs (12 atoms, 64 k-points): 35 s (bands at 68 k-points) and 35 s (bands at 67 k-points) on 16 vCPUs (Intel Xeon).", "BoltzTraP2, band interpolation and Boltzmann transport, 3 runs (12 atoms, 10 bands): from 16 s (178 irreducible k-points) to 19 s (284 irreducible k-points) on 4 vCPUs (AMD EPYC), summing to 52 s.", "BoltzTraP2, band interpolation and search for valleys (12 atoms, 10 bands, 155 irreducible k-points): 4 s on 4 vCPUs (AMD EPYC).", "Together these used 94 vCPU-minutes."]}}